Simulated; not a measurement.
{"formula": "Sr5Ge3", "space_group": "I4/mcm", "property": "Bader charges", "method": {"name": "r²SCAN, with Bader's analysis of the density", "program": "our DFT code", "known_error": "In our tests on over 100 crystals, our DFT code's and VASP's mean charges of an element differed by 0.01 e in the median, and by about 0.3 e at most, in perchlorates, where our DFT code's match a calculation with all the electrons."}, "notes": ["Sites are numbered by element in the order of the structure's list, and are given only where an element's atoms differ by 0.05 e or more.", "A Bader charge is not an oxidation state: in a salt it's usually smaller, and in an alloy it also counts how the atoms share the space.", "Our own script averages the atoms' charges, and gives any maximum of the density on a bond between two like atoms of a non-metal or metalloid to those atoms.", "Electrons between the atoms, as in an electride, count as an atom's unless the density has a maximum there."], "values": {"mean_charges_e": {"Sr": 1.27, "Ge": -2.11}, "charges_of_unlike_sites_e": {"Ge1": -2.55, "Ge2": -1.89}, "mean_basin_volumes_Å3": {"Sr": 23.6, "Ge": 48.3}}, "structure": {"cell": {"a": 8.159, "c": 15.805}, "sites": [["Sr", "4c", 0, 0, 0], ["Sr", "16l", 0.1797, 0.6797, 0.1393], ["Ge", "4a", 0, 0, 0.25], ["Ge", "8h", 0.387, 0.887, 0]], "relaxed_in": "r²SCAN", "starting_structure": "a measured one from the Crystallography Open Database"}, "ground_state": {"method": "r²SCAN", "program": "our DFT code", "energy_above_hull_meV_per_atom": 7, "magnetic_order": "none"}, "run_times": {"this_property": ["Our DFT code, r²SCAN single point with Bader charges (16 atoms, 200 k-points): 12 s on 16 vCPUs (AMD EPYC)."]}}